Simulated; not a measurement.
{"step": "H2* → 2 H*", "covered_by": "Al*, 12 in the cell, or 12.8 a nm²", "face": "NiAl(110)", "about": "Part of a network of reactions for the thermal atomic layer deposition of NiAl on itself. The slab was cut from the crystal at rev-vdW-DF2's lattice (a = 2.881 Å), and is 6.2 Å thick, with its lowest 50% of atoms held and Al and Ni outermost. In rev-vdW-DF2 it had the lowest surface energy of 8 endings of 5 low-index faces that aren't polar, each in its smallest cell, at chemical potentials midway between those of the film's equilibria with its two neighbouring solids. In rev-vdW-DF2's tests of this slab with Cl, CO and an adatom, a finer k-mesh than the energies' moved an energy of adsorption by up to 0.02 eV (1.2%), a wider cell (where the site was the same) by 0.01 eV (1.1%), and more held layers by 0.04 eV (2.9%), where the percentages are of those energies' mean size.", "method": "Plane-wave PAW DFT in our DFT code. rev-vdW-DF2 made the structures and vibrations, from starts that learned potentials proposed, and r²SCAN+rVV10, optB88-vdW and RPBE are single points on those structures. optB88-vdW is close kin to rev-vdW-DF2, so their agreement shows little. RPBE has no dispersion, so it binds large fragments too weakly, to the slab and to each other. A star marks what is adsorbed. Energies are electronic, with no zero-point energy unless they say so. PET-MAD ran with D3 dispersion. The slab is Al32Ni32, with its lowest 32 atoms held, in a cell of 0.94 nm² by 25 Å, with a dipole correction. Its k-mesh is 2×2 shifted for structures and 3×3 for energies, which are extrapolated from a Gaussian smearing of 0.2 eV. Each energy had a search for lower electronic states. rev-vdW-DF2's also tested for a magnet, and the other methods have spin only where it found one. In a bond or a structure the slab's atoms are marked (s) and the layer's (l), and z is from the slab's highest atom under the layer alone. Atoms count as bonded within 1.22 times the sum of their covalent radii plus 0.1 Å, and hollows of different stacking aren't told apart. Wavenumbers are with the slab held still, so by the reduced mass the stretch of a bond to one of its atoms is too low, by up to about half where that atom is much the lighter. The layer is held still too, so the stretch of a heavy atom's bond to one of its light atoms can be several times too low. The layer serves as the surface. Its atoms stay near their places in the lowest arrangement found in which all touch the slab, and none of the slab's moves by over about 1.8 Å. Each energy is taken against that layer alone. Whatever the equation names is added to the whole layer. Whether such a layer would form, or last at a process's temperature, isn't tested here. Each reactant and product is at its lowest found, in a cell of its own with the whole layer. But H2* was sought by landing the free molecule, so a lower form may lie behind a barrier. A path may pass through such a form, and the values still count from the given one.", "the_layer_alone_in_rev-vdW-DF2": {"copies_by_their_bonds": {"Al to 2 Al and 2 Ni": 8, "Al to 2 Al": 4}, "contacts_of_bonding_length_between_copies": {"Al–Al": 24}}, "search": "The learned potential PET-MAD began 18 scans and 40 guesses with the bonds half made, and refined the lowest. DFT tried 3 of its lowest paths, and a lower one may exist. Moves between sites are taken to be faster than the step.", "known_errors": ["Against 15 barriers of small molecules on Ru, Rh, Ir and NiAl, derived from measurements (three are those of functionals that match molecular beams, one of them RPBE), the mean absolute error was 0.41 eV (46% of the mean size) in rev-vdW-DF2, 0.50 (55%) in r²SCAN+rVV10, 0.35 (39%) in optB88-vdW and 0.16 (18%) in RPBE. On average rev-vdW-DF2 put the 7 from the gas 0.56 eV (77%) too low, the 5 splittings on the surface 0.29 eV (31%) too low and the 3 recombinations 0.28 eV (22%) too high. In rev-vdW-DF2, 29 differences between them of over 0.2 eV (0.87 on average) were 58% off, and 86% had the right sign. So rev-vdW-DF2 missed our pass mark (0.2 eV and 25%, with differences under 50% off and 85% right in sign). RPBE met it. Trends between faces are barely tested. No measured case had a halogen, a precursor or a large ligand, or was on Mo or a silicide.", "That check is of clean faces. Among spectators only two values were checked, water's binding among O on Ru and CO's barrier to burning among O on Rh (with 0.44 of a layer, against the measured 0.5), and the mean absolute error was 0.18 eV (20% of the mean size) in rev-vdW-DF2, 0.33 (37%) in r²SCAN+rVV10, 0.18 (21%) in optB88-vdW and 0.27 (30%) in RPBE. These are too few for a pass.", "A lower arrangement may exist. A fragment that is no step's reactant has seldom had such a start.", "Of 161 random states and tops on covered faces, a search twice as long from another seed found one lower by over 0.1 eV for 29 (18%), by 1.12 eV at most, and only a higher one for 25. It found one for 1 of the 2 that had none.", "In 14 random cases with no spin in the narrower cells, VASP's r²SCAN+rVV10 gave the saddles' heights over their two ends within 0.008 eV of this program's on average (1.0% of their mean size), and 0.04 eV at worst."], "outcome": "The top is a saddle that was converged on DFT's forces, with a negative curvature along its mode. DFT relaxations from its two sides gave the structures before and after it. Those could stop at 0.05 eV/Å, so either may be a shelf and no true minimum.", "top_above_the_reactants_eV": {"covered": {"rev-vdW-DF2": 0.97, "r²SCAN+rVV10": 0.99, "optB88-vdW": 0.99, "RPBE": 1.04, "range": "0.07 eV, 7% of their mean size (0.02 eV without RPBE)"}, "clean": {"rev-vdW-DF2": 0.21, "r²SCAN+rVV10": 0.01, "optB88-vdW": 0.33, "RPBE": 0.38}}, "top_above_the_free_molecule_eV": {"covered": {"rev-vdW-DF2": 0.92, "r²SCAN+rVV10": 0.95, "optB88-vdW": 0.93, "RPBE": 1.05, "range": "0.13 eV, 14% of their mean size (0.03 eV without RPBE)", "signs": "agree"}, "clean": {"rev-vdW-DF2": 0.17, "r²SCAN+rVV10": -0.03, "optB88-vdW": 0.28, "RPBE": 0.39}}, "top_above_the_products_eV": {"covered": {"rev-vdW-DF2": 1.1, "r²SCAN+rVV10": 1.24, "optB88-vdW": 1.15, "RPBE": 1.04, "range": "0.20 eV, 18% of their mean size (0.14 eV without RPBE)"}, "clean": {"rev-vdW-DF2": 0.78, "r²SCAN+rVV10": 0.87, "optB88-vdW": 0.78, "RPBE": 0.74}}, "reaction_energy_eV": {"covered": {"rev-vdW-DF2": -0.13, "r²SCAN+rVV10": -0.25, "optB88-vdW": -0.15, "RPBE": 0.0, "range": "0.25 eV, 189% of their mean size (0.12 eV without RPBE)", "signs": "too near zero to tell"}, "clean": {"rev-vdW-DF2": -0.57, "r²SCAN+rVV10": -0.86, "optB88-vdW": -0.44, "RPBE": -0.36}}, "rise_of_the_top_from_the_clean_face_eV": {"rev-vdW-DF2": 0.75, "r²SCAN+rVV10": 0.97, "optB88-vdW": 0.66, "RPBE": 0.66, "range": "0.31 eV, 41% of their mean size (0.31 eV without RPBE)", "signs": "agree"}, "rates": {"about": "By transition-state theory, at kT/h over the highest in free energy of the top and the two sides, with no tunnelling, diffusion or count of equivalent paths. Where two fragments meet, a constant is per site, and is to be multiplied by both coverages. The adsorbate's atoms vibrate harmonically on a rigid slab, with imaginary modes and those under 50 cm⁻¹ raised to that, which understates the entropy of what is loosely bound. They leave out the layer's own vibrations and the entropy of its arrangements.", "°C": [200, 300, 400], "forward": {"rev-vdW-DF2_zero_point_change_to_the_top_eV": -0.03, "rev-vdW-DF2_prefactor_over_the_top_at_300_°C_per_s": "1.6e+10", "log10_rate_constant_per_s": {"rev-vdW-DF2": [0.3, 1.9, 3.0], "r²SCAN+rVV10": [0.1, 1.8, 2.9], "optB88-vdW": [0.1, 1.7, 2.8], "RPBE": [-0.4, 1.3, 2.5], "range": [0.7, 0.6, 0.5], "range_without_RPBE": [0.2, 0.2, 0.2]}}, "backward": {"rev-vdW-DF2_zero_point_change_to_the_top_eV": -0.08, "rev-vdW-DF2_prefactor_over_the_top_at_300_°C_per_s": "1.5e+13", "log10_rate_constant_per_s": {"rev-vdW-DF2": [2.3, 4.2, 5.6], "r²SCAN+rVV10": [0.8, 3.0, 4.6], "optB88-vdW": [1.7, 3.8, 5.2], "RPBE": [2.9, 4.7, 6.0], "range": [2.1, 1.7, 1.4], "range_without_RPBE": [1.5, 1.2, 1.0]}}, "from_the_gas": {"about": "Of an ideal gas that is trapped at every collision, and then either leaves or takes this step, on 15 sites a nm².", "collisions_per_site_and_s_at_10_Pa": [57000.0, 52000.0, 48000.0], "log10_chance_per_collision": {"rev-vdW-DF2": [-11.2, -9.6, -8.4], "r²SCAN+rVV10": [-11.5, -9.8, -8.6], "optB88-vdW": [-11.4, -9.7, -8.5], "RPBE": [-12.6, -10.7, -9.3], "range": [1.4, 1.1, 0.9], "range_without_RPBE": [0.3, 0.2, 0.2]}}}, "in_rev-vdW-DF2": {"apart": {"H2*": "no bond to the slab", "H*": "H to 2 Al"}, "along_the_path": {"before": {"eV_against_the_top_on_the_structures_mesh": -0.92, "parting_H1–H2_Å": 0.75, "bonded": "no bond to the slab"}, "top": {"eV_against_the_top_on_the_structures_mesh": 0.0, "parting_H1–H2_Å": 1.1, "bonded": "H to 1 Al; H to 2 Al"}, "after": {"eV_against_the_top_on_the_structures_mesh": -0.97, "parting_H1–H2_Å": 2.69, "bonded": "H to 1 Al; H to 2 Al"}}, "at_the_top": {"bonds_to_the_slab_Å": {"H1–Al(l)": [1.72], "H2–Al(l)": [1.82, 2.0]}, "bader_charge_e": -0.86, "bader_charges_e": {"H1": -0.42, "H2": -0.44}, "work_function_eV": {"the_layer_alone": 4.4, "with_it": 4.5}, "wavenumbers_cm-1": "1248i 327 571 780 1181 1484", "structure_Å": "H1 0.00 0.00 4.60; H2 0.19 -0.76 3.82; Al(l) -0.07 0.91 3.14; Al(l) 0.68 -1.42 1.99"}}, "run_times": ["a search for a fragment's layers with the learned potential PET-MAD (84 atoms): 852 s on 16 vCPUs (AMD EPYC).", "anneals by molecular dynamics, and relaxations with a learned potential, and not DFT (76 atoms): 113 s on one shared H100.", "relaxations with a learned potential, and not DFT (76 atoms): 1 s on one shared H100.", "rev-vdW-DF2 relaxation of a slab in our DFT code, 5 runs (76 atoms): 21 to 61 s each on 16 vCPUs (AMD EPYC).", "rev-vdW-DF2 single point on a slab in our DFT code, with a search for lower electronic states, 4 runs (76 to 78 atoms): 26 to 286 s each on 16 vCPUs (AMD EPYC).", "a search for a fragment's poses with the learned potential PET-MAD (78 atoms): 192 s on 16 vCPUs (Intel Xeon).", "a search for a step's saddles with the learned potential PET-MAD (78 atoms): 730 s on 16 vCPUs (AMD EPYC).", "rev-vdW-DF2 search for a saddle and its ends in our DFT code, with the learned potential PET-MAD choosing the steps (78 atoms): 1,520 s on 16 vCPUs (Intel Xeon).", "r²SCAN+rVV10 single point on a slab in our DFT code, with a search for lower electronic states, 2 runs (76 to 78 atoms): 98 to 131 s each on 16 vCPUs (AMD EPYC, Intel Xeon).", "optB88-vdW single point on a slab in our DFT code, with a search for lower electronic states, 2 runs (76 to 78 atoms): 43 to 44 s each on 16 vCPUs (AMD EPYC, Intel Xeon).", "RPBE single point on a slab in our DFT code, with a search for lower electronic states, 2 runs (76 to 78 atoms): 23 to 29 s each on 16 vCPUs (AMD EPYC).", "rev-vdW-DF2 force constants of an adsorbate by finite differences in our DFT code (78 atoms): 104 s on 16 vCPUs (AMD EPYC)."]}